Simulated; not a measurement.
{"formula": "Pt2S3", "space_group": "R-3m", "property": "orbital make-up of the electronic states", "method": {"name": "r²SCAN+rVV10, with Löwdin's projections of the states", "program": "our DFT code", "known_error": "In our tests on 61 crystals, our DFT code and VASP agreed within 0.05 eV on a centre and 1 point on a share nine times in ten, but another choice of orbitals often changes a share by 10 to 60% of itself, and typically moves a centre by 0.1 eV, or by 0.3 for an early metal's d and 0.7 for a metal's p."}, "notes": ["Our DFT code projects the states on free atoms' orbitals, made orthogonal by Löwdin's method, and our own script averages over energy, so counts and shares are approximate.", "A shell's centre is the mean energy of the middle 80% of its filled states, over all its element's atoms, and its marks are the means around their 10% and 90% points. Its count includes its share of the bonds, so a formally empty shell has one too.", "Energies are from the Fermi level, and states are counted down to −12 eV, or −17 for S 3p. A shell may have gaps between its marks, so its centre is a mean and needn't be a level. Weight in a distant band can pull a mark far out, and the centre too.", "Densities of states are of both spins, and are converged to about 5%, except beside narrow peaks and in dips. Those at the Fermi level are averaged over about 0.1 eV, so beside a steep edge they take in its tail.", "The rest of the states lies in shells that aren't named, such as most elements' outer s, or in no orbital, as between the atoms. Most metals' empty p shells aren't projected on, so their neighbours' counts and shares take in part of that weight.", "These states are calculated without spin–orbit coupling, which would split Pt 5d."], "structure": {"cell": {"a": 3.572, "c": 48.858}, "sites": [["Pt", "6c", 0, 0, 0.0514], ["Pt", "6c", 0, 0, 0.149], ["S", "6c", 0, 0, 0.257], ["S", "6c", 0, 0, 0.36], ["S", "6c", 0, 0, 0.4611]], "relaxed_in": "r²SCAN+rVV10", "starting_structure": "a calculated one from the Open Quantum Materials Database"}, "values": {"filled_shells": {"Pt 5d": {"electrons_per_atom": 8.4, "centre_eV": -4.18, "lower_mark_eV": -6.7, "upper_mark_eV": -1.8}, "S 3p": {"electrons_per_atom": 4.3, "centre_eV": -4.19, "lower_mark_eV": -7.0, "upper_mark_eV": -1.2}}, "states_at_the_fermi_level_per_eV_per_atom": 0.21, "mean_states_per_eV_per_atom_in_ranges_from_the_fermi_level": {"−1.5 to 0 eV": 0.4, "−0.3 to 0 eV": 0.22, "0 to 0.3 eV": 0.2, "0 to 1.5 eV": 0.33}, "shares_at_the_fermi_level_percent": {"S 3p": 58, "Pt 5d": 34, "the rest": 8}, "states_at_the_fermi_level_per_eV_per_atom_of_its_element": {"Pt 5d": 0.17, "S 3p": 0.2}}, "ground_state": {"method": "r²SCAN+rVV10", "program": "our DFT code", "energy_above_hull_meV_per_atom": 77, "magnetic_order": "none"}, "notes_on_the_results": {"notes": ["Within 1.5 eV of the Fermi level the density of states, per eV and atom and averaged over about 0.1 eV, is highest (0.86) at the lower end of that range. Within 1.5 eV of the Fermi level it is lowest (0.17) at +0.70 eV."]}, "run_times": {"this_property": ["Our DFT code, r²SCAN+rVV10 single point with density of states (10 atoms, 12×12×12 k-mesh, 21×21×21 k-mesh for the density of states): 45 s on 16 vCPUs (AMD EPYC)."]}}